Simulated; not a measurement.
{"formula": "Ti2Ni2RhIrGa2", "space_group": "P-4m2", "property": "electric field gradients and quadrupole couplings", "method": {"name": "r²SCAN", "program": "our DFT code", "known_error": "These runs use our DFT code's usual PAW data, as the ground state did."}, "notes": ["The gradients are for atoms at rest. Vzz is the tensor's principal value of largest size. A coupling is the size of eQVzz/h, for the isotope's tabulated quadrupole moment Q (Stone, IAEA, INDC(NDS)-0833, 2021). A site's number counts its element's sites in the structure's order.", "Spin–orbit coupling is left out, which can move the gradients at and beside Ir. In our tests it moved some heavy elements' by next to nothing, and Bi's in Bi₂Se₃ by over half.", "The remaining notes are on the crystal's structure and ground state.", "r²SCAN can choose the wrong magnetic order, or give one to a crystal that really has none."], "caution": "Some of these results are doubtful; see the notes after them.", "values": {"sites": {"Ti": {"Vzz_1e21_V_per_m2": 0.97, "asymmetry": 0.9, "isotope": "49Ti", "quadrupole_coupling_size_MHz": 5.76, "highest_NQR_line_MHz": 1.13}, "Ni1": {"Vzz_1e21_V_per_m2": 0.6, "asymmetry": 0.18, "isotope": "61Ni", "quadrupole_coupling_size_MHz": 2.35, "highest_NQR_line_MHz": 1.18}, "Ni2": {"Vzz_1e21_V_per_m2": -0.65, "asymmetry": 0.2, "isotope": "61Ni", "quadrupole_coupling_size_MHz": 2.56, "highest_NQR_line_MHz": 1.29}, "Rh": {"Vzz_1e21_V_per_m2": -0.46, "asymmetry": 0.83}, "Ir": {"Vzz_1e21_V_per_m2": 0.73, "asymmetry": 0.8, "Vzz_axis": "at 50° to its shortest bond (to Ti)", "isotope": "191Ir", "quadrupole_coupling_size_MHz": 14.5, "highest_NQR_line_MHz": 7.98}, "Ga": {"Vzz_1e21_V_per_m2": 0.27, "asymmetry": 0.1, "isotope": "69Ga", "quadrupole_coupling_size_MHz": 1.13, "highest_NQR_line_MHz": 0.567}}}, "structure": {"cell": {"a": 4.243, "c": 5.994}, "sites": [["Ti", "2g", 0, 0.5, 0.2499], ["Ni", "1a", 0, 0, 0], ["Ni", "1c", 0.5, 0.5, 0.5], ["Rh", "1b", 0.5, 0.5, 0], ["Ir", "1d", 0, 0, 0.5], ["Ga", "2g", 0, 0.5, 0.7535]], "relaxed_in": "r²SCAN", "starting_structure": "a calculated one from the Open Quantum Materials Database"}, "ground_state": {"method": "r²SCAN", "program": "our DFT code", "energy_above_hull_meV_per_atom": 39, "magnetic_order": "antiferromagnetic"}, "notes_on_the_results": {"notes": ["By Löwdin's projections in our DFT code, Ir's d orbitals hold 8.05 electrons, and dxy + dx²−y² − (dxz + dyz)/2 − dz² is 0.00, with z along the axis of Vzz. These counts move charge from anions to cations, so they compare only between sites with like neighbours, and to about 0.03 electron. A positive imbalance makes Vzz more positive, but uneven p orbitals, which aren't counted, often outweigh it.", "The gradient at Ir is less sure than the known error says.", "The gradient at Ni1 and Ni2 is less sure than the known error says. In our repeats of gradients over 0.3 × 10²¹ V/m² that passed our other checks, our DFT code's and VASP's sizes differed by over a quarter at 17 of 48 sites of Ni, against 4% of the sites of most other elements.", "The gradients are those of the magnetic state, whose order, uneven filling of the orbitals or slight distortion can give a site a gradient or an asymmetry that the structure's symmetry forbids. Where it makes a site's atoms differ, the largest is given. Vzz runs from −0.85 to +0.97 at Ti and from −0.24 to +0.27 at Ga. An NQR line leaves out the hyperfine field of that order, which would split it.", "Where the asymmetry is near 1, Vzz's sign and axis say little.", "The remaining notes are on the crystal's structure and ground state.", "Only some starts reach its moments, and DFT often gives such a metal moments that the real one lacks, so this one's may not be real.", "Calculated moments can open a gap as narrow as this crystal's in one that is really a metal, as r²SCAN's do in TaSe₂, though a real gap may also be wider."]}, "run_times": {"this_property": ["Our DFT code, r²SCAN single point with electric field gradients (16 atoms, 864 k-points, spin-polarised): 3.9 min on 16 vCPUs (Intel Xeon).", "Our DFT code, r²SCAN single point with electric field gradients on a coarser k-mesh as a check (16 atoms, 384 k-points, spin-polarised): 2.1 min on 16 vCPUs (Intel Xeon).", "Our DFT code, r²SCAN single point (16 atoms, 384 k-points, spin-polarised): 1.9 min on 16 vCPUs (AMD EPYC).", "Together these used 2.1 vCPU-hours."]}}